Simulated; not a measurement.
{"formula": "Li6V5O12", "space_group": "P1", "property": "relaxed structure and formation energy", "method": {"name": "r²SCAN+U (U = 1 eV on V)", "program": "dft", "known_error": "On oxides and halides with a U in our tests, it missed measured formation enthalpies by 0.03 eV per atom and volumes by 1% on average. Its competing phases and elements may have used any of our builds. Put on one zero, their energies agreed within 0.13 meV per atom in nine of ten, but about one magnetic run in fifty ended in another state."}, "notes": ["The hull is built from a list of measured and predicted phases of these elements, in the same method. Most of those were relaxed by a learned potential and then loosely by DFT, which in a few left the potential's cell as it was.", "The energies of the metals with a U, and of O₂, F₂ and Cl₂, each have a shift that is fitted to measured formation enthalpies.", "A label such as Li1 counts that element's sites, in the structure's order.", "The formation energy is relative to bcc Li, V's fitted energy and O₂'s fitted energy.", "In our tests on oxides, the gap in r²SCAN with a U missed measured ones by 0.5 eV on average, and was about as often too wide as too narrow.", "r²SCAN+U can choose the wrong magnetic order, or give one to a crystal that really has none."], "caution": "Some of these results are doubtful; see the notes after them.", "values": {"formation_energy_eV_per_atom": -2.451, "energy_above_hull_meV_per_atom": 48, "band_gap_eV": 0.26, "gap_is_direct": false, "least_direct_gap_eV": 0.4, "density_g_per_cm3": 3.94, "volume_Å3_per_atom": 8.95, "magnetic_order": "ferromagnetic", "kind_of_order_is_decided_in_this_method": false, "net_moment_μB_per_formula_unit": 7.0, "dimensions_of_bonding": 3, "is_polar": true, "nearest_neighbours_Å": {"V–O": 1.8, "Li–O": 1.91}, "neighbours": {"Li1, Li3 and Li6": "6 O at 1.97 to 2.29 Å [LiO₆ octahedron, uneven bonds, angles 80 to 101°]", "Li2 and Li5": "6 O (5 at 1.91 to 2.21 and 1 at 2.53 to 2.56 Å) [LiO₆ octahedron, uneven bonds, angles 77 to 104°]", "Li4": "6 O at 1.94 to 2.48 Å [LiO₆ octahedron, uneven bonds, angles 79 to 105°]", "V1, V2 and V4": "6 O at 1.80 to 2.09 Å [VO₆ octahedron, uneven bonds, angles 79 to 99°]", "V3 and V5": "6 O at 1.91 to 2.09 Å [VO₆ octahedron, angles 81 to 99°]", "O1 and O12": "4 Li (3 at 1.91 to 2.11 and 1 at 2.48 to 2.53 Å) and 2 V at 1.92 to 1.97 Å", "O2, O3 and O11": "3 V at 1.86 to 2.09 Å and 2 Li (1 at 1.97 to 1.98 and 1 at 2.25 to 2.29 Å)", "O4 and O9": "2 V at 1.90 to 2.03 Å and 4 Li at 1.94 to 2.21 Å", "O5 and O8": "2 V (1 at 1.80 and 1 at 2.05 to 2.09 Å) and 4 Li at 2.02 to 2.22 Å", "O6": "3 V (1 at 1.94, 1 at 1.97 and 1 at 2.07 Å) and 2 Li at 2.05 and 2.56 Å", "O7 and O10": "3 V at 1.98 to 2.02 Å and 2 Li at 1.99 to 2.14 Å"}, "shortest_distances_of_other_pairs_Å": {"Li–Li": 2.63, "Li–V": 2.74, "V–V": 2.88}, "lowest_mixture_of_other_formulas": [{"formula": "Li3VO4", "space_group": "Pmn2_1", "share_of_atoms": 0.522, "formation_energy_eV_per_atom": -2.5, "structure_is_from": "the Materials Project"}, {"formula": "LiVO2", "space_group": "R-3m", "share_of_atoms": 0.261, "formation_energy_eV_per_atom": -2.481, "structure_is_from": "the Materials Project"}, {"formula": "V2O3", "space_group": "C2/c", "share_of_atoms": 0.217, "formation_energy_eV_per_atom": -2.517, "structure_is_from": "the Materials Project"}], "energy_above_that_mixture_meV_per_atom": 48}, "structure": {"cell": {"a": 4.95, "b": 4.971, "c": 9.371, "alpha": 93.38, "beta": 93.63, "gamma": 115.97}, "sites": [["Li", "1a", 0, 0, 0], ["Li", "1a", 0.0607, 0.398, 0.2422], ["Li", "1a", 0.257, 0.2308, 0.7549], ["Li", "1a", 0.5682, 0.9129, 0.7432], ["Li", "1a", 0.6617, 0.2983, 0.9918], ["Li", "1a", 0.7766, 0.739, 0.2461], ["V", "1a", 0.3524, 0.6566, 0.993], ["V", "1a", 0.4197, 0.0835, 0.2395], ["V", "1a", 0.5021, 0.5115, 0.5024], ["V", "1a", 0.8591, 0.154, 0.4974], ["V", "1a", 0.9295, 0.5915, 0.7531], ["O", "1a", 0.108, 0.728, 0.1347], ["O", "1a", 0.1457, 0.1533, 0.3792], ["O", "1a", 0.1974, 0.4985, 0.621], ["O", "1a", 0.2766, 0.9192, 0.8704], ["O", "1a", 0.384, 0.3528, 0.1294], ["O", "1a", 0.5168, 0.8321, 0.384], ["O", "1a", 0.6093, 0.2504, 0.6287], ["O", "1a", 0.6258, 0.6228, 0.8844], ["O", "1a", 0.6789, 0.007, 0.1205], ["O", "1a", 0.7523, 0.4056, 0.3695], ["O", "1a", 0.8587, 0.8584, 0.6232], ["O", "1a", 0.9993, 0.3365, 0.8848]], "relaxed_in": "r²SCAN+U (U = 1 eV on V)", "before_relaxation": {"source": "a calculated one from the Materials Project", "space_group": "P1", "cell": {"a": 5.047, "b": 5.057, "c": 9.541, "alpha": 93.34, "beta": 93.68, "gamma": 116.14}, "sites": [["Li", "1a", 0, 0, 0], ["Li", "1a", 0.0494, 0.3905, 0.2407], ["Li", "1a", 0.2686, 0.2393, 0.7553], ["Li", "1a", 0.6095, 0.9473, 0.7596], ["Li", "1a", 0.6747, 0.3182, 0.9997], ["Li", "1a", 0.7602, 0.7322, 0.2445], ["V", "1a", 0.3464, 0.6559, 0.9927], ["V", "1a", 0.4087, 0.0751, 0.2414], ["V", "1a", 0.4933, 0.5095, 0.5006], ["V", "1a", 0.8482, 0.1533, 0.4972], ["V", "1a", 0.9325, 0.5954, 0.7498], ["O", "1a", 0.0967, 0.7212, 0.1317], ["O", "1a", 0.1317, 0.149, 0.3785], ["O", "1a", 0.1859, 0.4881, 0.6173], ["O", "1a", 0.2779, 0.9189, 0.8701], ["O", "1a", 0.3742, 0.3491, 0.1303], ["O", "1a", 0.5035, 0.8305, 0.3816], ["O", "1a", 0.6052, 0.252, 0.6273], ["O", "1a", 0.6241, 0.625, 0.8867], ["O", "1a", 0.6693, 0.005, 0.1209], ["O", "1a", 0.7412, 0.4019, 0.3687], ["O", "1a", 0.8494, 0.8603, 0.6222], ["O", "1a", 0.9954, 0.3322, 0.8834]]}}, "notes_on_the_results": {"notes": ["DFT reaches this structure both by itself and after a learned potential has taken the relaxation's first steps. No distortion of lower symmetry was looked for, except any that an order of spins or orbitals brings, so the crystal may be unstable against one.", "Through their 6 O, Li1 and Li5 each share edges with 7 Li and 5 V, and corners with 4 Li (Li–O–Li 160 to 177°) and 2 V. Through their 6 O, Li2 to Li4 and Li6 each share edges with 5 Li and 6 V, and corners with 2 Li (Li–O–Li 160 to 177°) and 3 V. Through its 6 O, V1 shares edges with 10 Li and 2 V, and corners with 4 Li and 2 V (V–O–V 177°). Through their 6 O, V2 and V5 each share edges with 8 Li and 3 V, and corners with 2 Li and 3 V (V–O–V 165 to 177°). Through their 6 O, V3 and V4 each share edges with 4 Li and 5 V, and corners with 4 Li and 2 V (V–O–V 165 to 171°).", "No other structure of this formula was found to lie lower.", "The magnetic order is undecided, since the lowest states are too close to rank with confidence.", "The gap depends on the order: in r²SCAN+U and on the same k-points, another state, with a net moment of 3.0 μB per formula unit, has a gap that is 0.16 eV wider.", "Occupations of the d shells' natural orbitals, out of 1 for each spin, with U = 1 eV on V: V1, majority 0.96, 0.35, 0.32, 0.30, 0.29 and minority 0.30, 0.27, 0.17, 0.16, 0.11; V2, majority 0.98, 0.35, 0.31, 0.27, 0.26 and minority 0.30, 0.29, 0.18, 0.17, 0.12; V3, majority 0.96, 0.92, 0.29, 0.23, 0.20 and minority 0.23, 0.21, 0.12, 0.09, 0.08; V4, majority 0.98, 0.38, 0.35, 0.29, 0.24 and minority 0.29, 0.27, 0.16, 0.15, 0.11. Other sites are left out.", "The electrons with a U may settle in several states, and this is the lowest that a search found in this cell.", "The band gap is indirect, from a point near k = (−0.08, 0.01, 0.34) to the zone-boundary point k = (−0.5, 0.5, 0.5). Both edges of the gap belong to the majority spin. The least direct gap within one spin lies at the zone-boundary point k = (0, 0, 0.5). Here k is in the reciprocal axes of the conventional cell."]}, "run_times": {"relaxation_and_ground_state": ["The learned potential PET-OMat, first guess at the structure, which DFT may not use (23 atoms): 10 s on 4 vCPUs (Intel Xeon).", "r²SCAN+U single point, 43 runs: from 22 s (23 atoms, 32 k-points, spin-polarised, light settings) to 7.4 min (46 atoms, 40 k-points, spin-polarised, light settings) on 4 vCPUs, summing to 81 min.", "r²SCAN+U single point, 12 runs (spin-polarised): from 13 s (23 atoms, 80 k-points, light settings) to 2.0 min (23 atoms, 256 k-points) on 16 vCPUs, summing to 8.1 min.", "r²SCAN+U single point, 5 runs (spin-polarised): from 4 s (46 atoms, 36 k-points, light settings) to 5 s (23 atoms, 196 k-points) on one H100 GPU, summing to 22 s.", "r²SCAN+U search for the lowest filling of the orbitals, 3 runs (23 atoms, 18 k-points, spin-polarised, light settings): 65 s to 4.5 min each on 4 vCPUs, summing to 8.5 min.", "r²SCAN+U relaxation, 6 runs (spin-polarised): from 45 s (23 atoms, 196 k-points, 2 steps) to 3.3 min (46 atoms, 54 k-points, 11 steps) on 16 vCPUs, summing to 12 min.", "r²SCAN+U relaxation (23 atoms, 60 k-points, spin-polarised, 9 steps): 2.4 min on 4 vCPUs (Intel Xeon 6975P-C).", "r²SCAN+U relaxation, 4 runs (spin-polarised): from 8 s (23 atoms, 108 k-points, 7 steps) to 10 s (46 atoms, 54 k-points, 9 steps) on one H100 GPU, summing to 36 s.", "r²SCAN+U single point with band energies (23 atoms, 196 k-points, bands at 349 k-points, spin-polarised): 99 s on 16 vCPUs (Intel Xeon 6975P-C).", "r²SCAN+U single point with band energies, 2 runs (23 atoms, 196 k-points, spin-polarised): 3.2 min (bands at 15 k-points) and 5.7 min (bands at 75 k-points) on 4 vCPUs (Intel Xeon).", "Together these used 12 vCPU-hours and 58 s of an H100."]}}